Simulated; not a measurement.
{"film": "amorphous Ta₂O₅", "guest": "Co", "charge": "0", "method": "Plane-wave PAW DFT in our DFT code, at Γ, in fixed periodic cells with one added atom of the guest. Many starts were proposed by a learned potential, and r²SCAN found every structure here, with a cutoff of 330 eV, coarse grids and a held total spin. Energies are single points at those structures, with a free spin and the program's search for lower electronic states, in r²SCAN, r²SCAN+rVV10 and PBEsol at 570 eV, and in HSE06 and DD-PBE0 at 510 eV. (The cutoffs are smooth, and the program's warnings quote their upper ends, 10% higher.) Another method may prefer another site, spin or path than r²SCAN's. DD-PBE0 is PBE0 with 1/ε∞ of exact exchange, here 0.23. A full shell with a wide gap was tested for a magnetic state only in r²SCAN. There is no spin–orbit coupling, and no thermal or zero-point term. A cell's highest filled and lowest empty Kohn–Sham levels are given where they lie at the guest, shifted for its images, which can put them outside the gap.", "cells": "The film is modelled by 6 periodic cells, with no surface, which were chosen from 8 for a low energy and a wide gap. First the learned potential PET-MAD-S 1.6 quenched them from the melt at a median rate of about 70 K/ps, with springs to keep hot anions from pairing. r²SCAN, in an earlier build of our DFT code, then aged each by keeping whichever of over 100 local disturbances lowered it, and r²SCAN+rVV10 relaxed it to zero stress. This record uses 3 of them.", "check_against_measurements": "This film and charge haven't been checked. In the method's main check, which it missed, singly charged ions' barriers in SiO₂ and As₂Se₃ were about a quarter too low. Six looser comparisons were from 56% too low to 31% too high, and four disputed or doubtful measurements were missed by factors of 2 to 9.", "known_errors": "Cells' barriers scatter by a median 21% of their mean. A missed chain leaves a barrier too high, and a missed site too low. Searched twice as hard from another seed, 11 barriers under 2.8 eV moved by a mean of 7% (37% at worst). Higher ones are usually too high: 11 moved by a mean of 12% (39% at worst), mostly downwards. The RPA, at r²SCAN's structures, differed from 113 full shells' barriers by a mean of 4%, and VASP's r²SCAN from 14 barriers by 1%. In cells four times as large, 9 barriers at charge +1 moved by a mean of 1.4%, and 3 other saddles weren't found again. Real films have rarer and deeper traps, and other defects, than a few small cells do.", "film_alone": {"atoms_in_a_cell": {"O": 75, "Ta": 30}, "density_g_per_cm3": 7.82, "r²SCAN_permittivity_at_Γ_as_a_median_of_three_cells": {"static": 22.33, "optical": 4.35}, "gap_at_Γ_eV": {"r²SCAN": 3.74, "r²SCAN+rVV10": 3.73, "PBEsol": 3.27, "HSE06": 4.81, "DD-PBE0": 5.39}}, "definitions": "A cell's barrier is the highest top on the lowest chain of hops found that takes the guest from its lowest site to a site at least 10 Å away, and counts from the lowest site. The search, in r²SCAN, pulled the guest from the low sites in many directions, ran elastic bands between some of them, converged the saddles that mattered, and relaxed to both sides of each. The other methods were run only at the first site and r²SCAN's one or two highest tops, so they can miss their own highest. It's that atom's own barrier, with no field and no other defect. The charge is the whole cell's, and the barrier has no correction for its images. The film's strain energy is that of its atoms as they stand, with the guest taken away, over the untouched film. Its lasting change compares the last site with the first, each emptied and relaxed. Two of the film's atoms count as bonded up to 0.33 Å over their covalent radii's sum, unless both are Si, Ge, B or P and they share two or more N, O or C neighbours. A bond is listed as broken or made only if their distance also changes by over 0.5 Å, and a metal's contacts with metals, Si or Ge aren't listed.", "this_charge's_mean_energy_over_the_stablest_at_mid-gap_eV": {"r²SCAN": 2.66, "HSE06": 3.71}, "mean_barrier_eV": {"r²SCAN": 0.9, "r²SCAN+rVV10": 0.89, "PBEsol": 1.0, "HSE06": 0.93, "DD-PBE0": 0.94}, "methods_spread_percent_of_r²SCAN's": 12, "methods_agree_on_the_cells'_order": false, "rates": {"about": "log₁₀ of the rate a second of such a move, from each method's mean barrier, with an assumed prefactor of 10¹³ a second, no field, and the film and the charge unchanged. An error of 0.2 eV is 1.5 powers of ten at 400 °C.", "100 °C": {"r²SCAN": 0.8, "r²SCAN+rVV10": 1.0, "PBEsol": -0.5, "HSE06": 0.4, "DD-PBE0": 0.3, "r²SCAN's_slowest_and_fastest_cells": [-1.3, 3.0]}, "400 °C": {"r²SCAN": 6.3, "r²SCAN+rVV10": 6.3, "PBEsol": 5.5, "HSE06": 6.0, "DD-PBE0": 6.0, "r²SCAN's_slowest_and_fastest_cells": [5.1, 7.5]}}, "by_cell": {"cell 1": {"search": "274 pulls and 13 bands met 103 sites and 27 converged saddles, in 6,785 force calls, of which the last 4,024 gained little or nothing.", "barrier_eV": {"r²SCAN": 1.06, "r²SCAN+rVV10": 1.05, "PBEsol": 1.19, "HSE06": 1.03, "DD-PBE0": 1.03}, "r²SCAN": {"lowest_site": {"film's_bonds_changed": "none", "neighbours_Å": "O 1.96, O 2.01, O 2.03, O 2.23", "guest's_Bader_charge_e": 0.96, "cell's_moment_μB": 1.0, "guest's_Hirshfeld_moment_μB": 2.03, "film's_strain_energy_eV": 1.37, "atoms_within_3.6_Å_of_the_guest_xyz": "O -0.67 -0.90 -1.60; O 0.77 1.71 0.71; O 0.02 -0.43 1.98; O 1.69 -1.38 -0.44; Ta -1.96 -0.77 1.74; O -0.84 2.26 -1.34; Ta 1.08 -1.55 -2.24; Ta 1.06 1.17 2.52; O -2.12 1.15 1.74; O -1.47 -2.53 1.01; O 1.83 2.06 -1.73; Ta 0.76 3.25 -0.61"}, "highest_top": {"distance_from_the_lowest_site_Å": 8.8, "film's_bonds_changed_since_then": "none", "neighbours_Å": "O 2.03, O 2.06, O 2.40, O 2.49", "guest's_Bader_charge_e": 0.94, "cell's_moment_μB": 1.0, "guest's_Hirshfeld_moment_μB": 1.97, "film's_strain_energy_eV": 1.19, "atoms_within_3.6_Å_of_the_guest_xyz": "O 1.94 0.46 -0.41; O -0.13 -0.80 -1.90; O -0.94 2.19 -0.33; O -1.41 -2.05 0.08; O 0.34 -0.83 2.54; Ta 1.64 -0.11 -2.18; Ta -2.01 -1.38 -1.56; O -2.59 0.35 -1.37; O 1.03 -2.89 0.78; O 0.88 1.59 -2.79; O -1.15 1.44 2.82; Ta 1.78 -2.06 2.22; O 3.11 -1.02 1.47"}, "hops": [{"top_eV": 0.42, "neighbours_at_the_top_Å": "O 1.86, O 1.93, O 2.06", "next_site_eV": 0.28, "neighbours_there_Å": "O 1.90, O 2.03, O 2.07, O 2.11", "guest_moves_Å": 2.4, "film's_largest_move_Å": 0.3, "lesser_sites_passed": 1}, {"top_eV": 0.7, "top_is": "the highest point of a pull or a band, as no saddle converged", "neighbours_at_the_top_Å": "O 1.98, O 2.02, O 2.02, O 2.14", "next_site_eV": 0.32, "neighbours_there_Å": "O 2.03, O 2.11, O 2.18, O 2.19, O 2.22, O 2.22, Ta 2.57, Ta 2.68", "guest_moves_Å": 2.6, "film's_largest_move_Å": 0.3, "lesser_sites_passed": 1}, {"top_eV": 0.56, "neighbours_at_the_top_Å": "O 1.88, O 1.89, O 2.24", "next_site_eV": 0.34, "neighbours_there_Å": "O 1.87, O 2.04, O 2.10, O 2.16", "guest_moves_Å": 1.6, "film's_largest_move_Å": 0.2}, {"top_eV": 0.66, "neighbours_at_the_top_Å": "O 1.99, O 1.99, O 2.15", "next_site_eV": 0.49, "neighbours_there_Å": "O 2.02, O 2.04, O 2.07, O 2.13, O 2.15, Ta 2.58", "guest_moves_Å": 2.4, "film's_largest_move_Å": 0.2, "lesser_sites_passed": 1}, {"top_eV": 1.05, "neighbours_at_the_top_Å": "O 1.99, O 2.00, O 2.15, O 2.24, O 2.35, Ta 2.52", "next_site_eV": 0.63, "neighbours_there_Å": "O 2.10, O 2.11, O 2.12, O 2.18, O 2.21", "guest_moves_Å": 2.7, "film's_largest_move_Å": 0.1, "lesser_sites_passed": 1}, {"top_eV": 1.06, "neighbours_at_the_top_Å": "O 2.03, O 2.06, O 2.40, O 2.49", "next_site_eV": 0.46, "neighbours_there_Å": "O 1.90, O 1.95, O 2.10, O 2.17", "guest_moves_Å": 2.8, "film's_largest_move_Å": 0.2, "lesser_sites_passed": 1}], "film's_bonds_changed_at_the_end": "none", "lasting_change_in_the_film_eV": 0.0}}, "cell 2": {"search": "239 pulls and 17 bands met 102 sites and 28 converged saddles, in 7,014 force calls, of which the last 4,072 gained little or nothing.", "barrier_eV": {"r²SCAN": 0.74, "r²SCAN+rVV10": 0.72, "PBEsol": 1.07, "HSE06": 0.65, "DD-PBE0": 0.69}, "r²SCAN": {"lowest_site": {"film's_bonds_changed": "none", "neighbours_Å": "O 1.87, O 1.91, O 2.09, O 2.29, Ta 2.43", "guest's_Bader_charge_e": 0.7, "cell's_moment_μB": 1.0, "guest's_Hirshfeld_moment_μB": 1.39, "highest_filled_level": {"over_the_film's_valence_edge_eV": 2.78, "share_on_the_guest": 0.72}, "film's_strain_energy_eV": 0.75, "atoms_within_3.6_Å_of_the_guest_xyz": "O 0.00 1.87 -0.03; O -1.03 -1.60 -0.02; O -0.27 -0.31 2.05; O 0.44 -0.75 -2.11; Ta -1.96 1.44 -0.02; Ta 0.04 -2.19 1.67; Ta -0.05 -2.48 -1.66; O 2.03 -1.68 1.68; O 0.80 -3.19 0.03; O -2.28 1.40 -1.92; O -3.35 -0.21 -0.09; O -2.18 1.63 2.02; O 3.05 -0.44 -1.53"}, "highest_top": {"distance_from_the_lowest_site_Å": 7.7, "film's_bonds_changed_since_then": "none", "neighbours_Å": "O 2.02, O 2.07, O 2.11, O 2.21, O 2.34", "guest's_Bader_charge_e": 0.97, "cell's_moment_μB": 1.0, "guest's_Hirshfeld_moment_μB": 1.96, "film's_strain_energy_eV": 0.81, "atoms_within_3.6_Å_of_the_guest_xyz": "O -0.58 0.65 -1.83; O 1.83 -0.82 -0.49; O 0.25 -1.14 1.76; O -0.65 1.40 1.58; O -2.11 -0.89 0.47; Ta -2.31 0.10 -1.26; O 0.15 -2.56 -0.72; Ta -1.34 -0.17 2.36; O 2.23 1.78 -0.13; Ta 1.38 -2.45 0.75; O -2.45 1.74 -0.23; O 0.09 3.00 -0.80; Ta 2.87 0.41 -1.45; Ta -1.33 3.10 0.72; O 1.73 1.18 -2.87"}, "hops": [{"top_eV": 0.51, "neighbours_at_the_top_Å": "O 1.95, O 2.01, O 2.05, O 2.13, Ta 2.33", "next_site_eV": 0.3, "neighbours_there_Å": "O 1.87, O 1.93, O 1.98, Ta 2.45", "guest_moves_Å": 1.9, "film's_largest_move_Å": 0.3}, {"top_eV": 0.49, "neighbours_at_the_top_Å": "O 1.85, O 1.86, O 2.40", "next_site_eV": 0.19, "neighbours_there_Å": "O 2.06, O 2.12, O 2.12, O 2.23, O 2.42", "guest_moves_Å": 1.7, "film's_largest_move_Å": 0.3, "lesser_sites_passed": 2}, {"top_eV": 0.5, "neighbours_at_the_top_Å": "O 1.91, O 1.91", "next_site_eV": 0.34, "neighbours_there_Å": "O 2.04, O 2.05, O 2.09, O 2.12", "guest_moves_Å": 2.1, "film's_largest_move_Å": 0.3, "lesser_sites_passed": 3}, {"top_eV": 0.74, "neighbours_at_the_top_Å": "O 2.02, O 2.07, O 2.11, O 2.21, O 2.34", "next_site_eV": 0.43, "neighbours_there_Å": "O 1.98, O 2.04, O 2.11, O 2.12, O 2.13", "guest_moves_Å": 3.4, "film's_largest_move_Å": 0.4, "lesser_sites_passed": 2}, {"top_eV": 0.58, "neighbours_at_the_top_Å": "O 1.96, O 2.01, O 2.07, O 2.13, O 2.46", "next_site_eV": 0.35, "neighbours_there_Å": "O 1.84, O 1.84, O 1.99", "guest_moves_Å": 1.2, "film's_largest_move_Å": 0.3, "lesser_sites_passed": 1}, {"top_eV": 0.56, "neighbours_at_the_top_Å": "O 2.07, O 2.12, O 2.12, O 2.32", "next_site_eV": 0.33, "neighbours_there_Å": "O 1.96, O 2.05, O 2.07, O 2.17", "guest_moves_Å": 1.9, "film's_largest_move_Å": 0.3, "lesser_sites_passed": 3}], "film's_bonds_changed_at_the_end": "none", "lasting_change_in_the_film_eV": 0.0}}, "cell 3": {"search": "254 pulls and 22 bands met 105 sites and 17 converged saddles, in 7,339 force calls, of which the last 4,156 gained little or nothing.", "barrier_eV": {"r²SCAN": 0.89, "r²SCAN+rVV10": 0.9, "PBEsol": 0.74, "HSE06": 1.12, "DD-PBE0": 1.09}, "r²SCAN": {"lowest_site": {"film's_bonds_changed": "none", "neighbours_Å": "O 1.95, O 1.99, O 2.05, O 2.12, Ta 2.56", "guest's_Bader_charge_e": 0.59, "cell's_moment_μB": 1.0, "guest's_Hirshfeld_moment_μB": 1.36, "highest_filled_level": {"over_the_film's_valence_edge_eV": 2.5, "share_on_the_guest": 0.81}, "film's_strain_energy_eV": 1.26, "atoms_within_3.6_Å_of_the_guest_xyz": "O -1.30 0.98 1.07; O 1.35 -1.13 -0.92; O 0.26 1.90 -0.71; O -1.33 -1.49 -0.72; Ta 1.28 -1.98 1.00; Ta -1.27 -0.34 2.42; Ta -0.07 -2.25 -2.04; O -0.32 -2.04 2.30; Ta -1.17 2.89 0.25; O 3.00 0.68 -0.75; O 2.11 -0.82 2.23; O -1.03 -0.76 -3.05; Ta 2.16 2.25 -1.33; O 0.40 -3.36 -0.38; O 0.15 0.47 3.37; O -2.91 -1.23 1.51; Ta -3.14 -1.63 -0.24; O -2.32 2.29 -1.46"}, "highest_top": {"distance_from_the_lowest_site_Å": 4.1, "film's_bonds_changed_since_then": "none", "neighbours_Å": "O 1.83, O 1.94, O 2.23, Ta 2.37, Ta 2.39, O 2.51", "guest's_Bader_charge_e": 0.55, "cell's_moment_μB": 1.0, "guest's_Hirshfeld_moment_μB": 1.21, "highest_filled_level": {"over_the_film's_valence_edge_eV": 2.23, "share_on_the_guest": 0.77}, "film's_strain_energy_eV": 1.11, "atoms_within_3.6_Å_of_the_guest_xyz": "O -1.17 0.46 -1.33; O 0.94 -0.94 1.41; O 2.03 0.90 -0.17; Ta 1.12 1.14 1.75; Ta 0.75 -2.27 0.09; O 0.29 -1.67 -1.84; O -1.99 -0.82 1.38; O -0.34 0.89 2.93; Ta 2.02 -0.68 -2.36; O 0.67 2.86 1.25; O -0.94 -3.07 0.06; O 2.44 -2.05 -0.89; Ta -1.29 -0.83 -2.96; O -1.63 2.93 -0.25; O -2.60 -1.55 -1.50; O 0.48 0.21 -3.39; Ta -2.06 2.06 -1.86; Ta -2.68 -2.35 0.39"}, "hops": [{"top_eV": 0.54, "neighbours_at_the_top_Å": "O 1.98, O 2.04, O 2.13, O 2.27, Ta 2.49", "next_site_eV": 0.41, "neighbours_there_Å": "O 1.97, O 2.03, O 2.09, Ta 2.53", "guest_moves_Å": 1.3, "film's_largest_move_Å": 0.5}, {"top_eV": 0.63, "neighbours_at_the_top_Å": "O 1.88, O 1.94, Ta 2.42", "next_site_eV": 0.4, "neighbours_there_Å": "O 1.82, O 1.90, O 2.20, Ta 2.45", "guest_moves_Å": 2.1, "film's_largest_move_Å": 0.7, "lesser_sites_passed": 1}, {"top_eV": 0.89, "neighbours_at_the_top_Å": "O 1.83, O 1.94, O 2.23, Ta 2.37, Ta 2.39, O 2.51", "next_site_eV": 0.69, "neighbours_there_Å": "O 1.86, O 1.93, O 2.13, Ta 2.44, O 2.44, Ta 2.76", "guest_moves_Å": 2.5, "film's_largest_move_Å": 0.6, "lesser_sites_passed": 2}, {"top_eV": 0.82, "neighbours_at_the_top_Å": "O 1.96, O 2.03, O 2.08, O 2.12", "next_site_eV": 0.2, "neighbours_there_Å": "O 1.84, O 1.98, O 2.16, O 2.26, Ta 2.40", "guest_moves_Å": 2.6, "film's_largest_move_Å": 0.8, "lesser_sites_passed": 3}, {"top_eV": 0.67, "neighbours_at_the_top_Å": "O 1.85, O 2.04, O 2.05, Ta 2.40, O 2.48", "next_site_eV": 0.1, "neighbours_there_Å": "O 1.92, O 1.93, O 2.11, Ta 2.44", "guest_moves_Å": 1.6, "film's_largest_move_Å": 0.7}, {"top_eV": 0.77, "neighbours_at_the_top_Å": "O 1.91, O 1.94, O 2.06", "next_site_eV": 0.61, "neighbours_there_Å": "O 2.01, O 2.03, O 2.05, O 2.07, Ta 2.63", "guest_moves_Å": 2.6, "film's_largest_move_Å": 0.4, "lesser_sites_passed": 1}], "film's_bonds_changed_at_the_end": {"broken": {"Ta–O": 1}}, "lasting_change_in_the_film_eV": 0.0}}}, "doubts": ["Some of these results are doubtful; see the notes after them."], "notes_on_the_results": {"doubts": ["At the lowest site in cell 1, in r²SCAN, r²SCAN+rVV10, PBEsol, HSE06 and DD-PBE0, an electron lies in the film, away from the guest.", "At the lowest site in cell 1, the state in r²SCAN, r²SCAN+rVV10, PBEsol, HSE06 and DD-PBE0 has a moment of about 1 μB, but the structure was found with 3.", "At the highest top in cell 1, in r²SCAN, r²SCAN+rVV10, PBEsol, HSE06 and DD-PBE0, an electron lies in the film, away from the guest.", "At the highest top in cell 1, the state in r²SCAN, r²SCAN+rVV10, PBEsol, HSE06 and DD-PBE0 has a moment of about 1 μB, but the structure was found with 3.", "At the highest top in cell 2, in r²SCAN, r²SCAN+rVV10, HSE06 and DD-PBE0, an electron lies in the film, away from the guest.", "At the highest top in cell 2, in PBEsol, much of the spin lies in the film, away from the guest.", "At the highest top in cell 2, the program questions the state or energy in PBEsol (changed_orbitals).", "At the highest top in cell 2, the program questions the state or energy in HSE06 and DD-PBE0 (gap_may_close)."]}, "run_times": ["further relaxations at one charge, in r²SCAN at the searches' cutoff, in our DFT code, 3 runs (106 atoms): 156 to 200 s each on one H100.", "a stretch of the search for hops, in r²SCAN at the searches' cutoff, in our DFT code, 3 runs (106 atoms): 2,429 to 2,765 s each on one H100.", "bands that could complete a lower chain, in r²SCAN at the searches' cutoff, in our DFT code, 3 runs (106 atoms): 103 to 152 s each on one H100.", "single points in r²SCAN, with the search for lower states, in our DFT code, 9 runs (105 to 106 atoms): 242 to 2,797 s each on 8 vCPUs (AMD EPYC, AMD EPYC 9755, Intel Xeon).", "single points in r²SCAN, then r²SCAN+rVV10, then PBEsol, with the search for lower states, in our DFT code, 9 runs (106 atoms): 374 to 1,123 s each on 8 vCPUs (AMD EPYC, AMD EPYC 9755, Intel Xeon).", "single points in HSE06, then DD-PBE0, with the search for lower states, in our DFT code, 9 runs (106 atoms): 39 to 83 s each on one H100.", "relaxations of the film with the guest taken out, in r²SCAN at the searches' cutoff, in our DFT code, 3 runs (105 atoms): 186 to 322 s each on 4 vCPUs (AMD EPYC 9755, Intel Xeon)."]}